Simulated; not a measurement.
{"formula": "CsPb2Cl5", "space_group": "I4/mcm", "property": "surface energy and band edges", "of": {"face": "(1 0 1)", "termination": "half a plane of Cl, with Cl at 0.19 Å and Pb at 1.17 Å beneath it as cut"}, "method": {"name": "r²SCAN+rVV10 on a slab, with HSE06 for the band edges that are marked so", "program": "dft", "known_error": "In our tests on ten faces, ionisation energies were on average 0.4 eV off in HSE06 and 0.8 in r²SCAN, and up to 1.1 and 1.7 too low (MgO), and seven faces' affinities 0.3 and 0.4 eV off on average, and up to 0.9 and 1.2; the surface energy is untested."}, "notes": ["The cut leaves half of one plane on each side, and a face that ends in a whole plane can have very different values.", "The cut breaks 8.9 Pb–Cl (3.02 to 3.17 Å) and 7.5 Cs–Cl (3.54 to 3.63 Å) bonds per nm², for the two new faces together.", "The slab is bare and stoichiometric. A learned potential (PET-OMat) chose its cut and starting positions, from which r²SCAN+rVV10 relaxed it, with its middle held. A reconstruction may have been missed.", "The remaining notes are on the crystal's structure and ground state.", "Without spin–orbit coupling, the gap in r²SCAN+rVV10 of a halide of Tl or Pb is typically about 10% too narrow.", "With spin–orbit coupling a gap in r²SCAN+rVV10 is usually too narrow, so it needn't be nearer the real one than the gap without."], "values": {"surface_energy_J_per_m2": 0.28, "ionisation_energy_eV": 7.03, "electron_affinity_eV": 2.82, "ionisation_energy_hse06_eV": 7.41, "electron_affinity_hse06_eV": 2.62, "gap_at_face_eV": 4.21, "tensile_surface_stress_averaged_over_directions_N_per_m": 0.1, "outer_atoms_move_out_from_slab_middle_A": {"Cl": -0.01}}, "structure": {"cell": {"a": 8.083, "c": 14.506}, "sites": [["Cs", "4a", 0, 0, 0.25], ["Pb", "8h", 0.1651, 0.6651, 0], ["Cl", "4c", 0, 0, 0], ["Cl", "16l", 0.1537, 0.6537, 0.3725]], "relaxed_in": "r²SCAN+rVV10", "starting_structure": "a measured one from the Crystallography Open Database", "slab": {"atoms": 96, "thickness_A": 21.2, "surface_cell": {"a": 9.23, "b": 14.69, "gamma": 98.5}}}, "ground_state": {"method": "r²SCAN+rVV10", "program": "dft", "energy_above_hull_meV_per_atom": 0, "magnetic_order": "none"}, "notes_on_the_results": {"notes": ["The values leave out spin–orbit coupling, which takes the crystal's gap from 4.21 to 3.46 eV, and can move both band edges."]}, "run_times": {"this_property": ["The learned potential PET-OMat, first guess at the structure, which DFT may not use (16 atoms): 11 s on 4 vCPUs (AMD EPYC).", "The learned potential PET-OMat, screening and relaxations of candidate slabs, 3 runs (at most 128 atoms): from 46 s (1 face) to 8.9 min (14 faces) on 16 vCPUs (AMD EPYC), summing to 11 min.", "r²SCAN+rVV10 relaxation in a fixed cell, 6 runs (cell with vacuum): from 17 s (48 atoms, 4 k-points, 2 steps) to 71 s (96 atoms, 4 k-points, 5 steps) on 16 vCPUs (AMD EPYC), summing to 4.4 min.", "r²SCAN+rVV10 single point, 9 runs: from 12 s (32 atoms, 9 k-points, cell with vacuum) to 59 s (96 atoms, 6 k-points, cell with vacuum) on 16 vCPUs (AMD EPYC), summing to 4.4 min.", "r²SCAN+rVV10 single point, 3 runs: from 13 s (16 atoms, 36 k-points) to 23 s (32 atoms, 4 k-points, cell with vacuum) on 4 vCPUs (AMD EPYC), summing to 58 s.", "r²SCAN+rVV10 single point with band energies, 3 runs (cell with vacuum): from 26 s (48 atoms, 9 k-points, bands at 11 k-points) to 2.5 min (96 atoms, 6 k-points, bands at 14 k-points) on 16 vCPUs, summing to 4.9 min.", "r²SCAN+rVV10 single point with band energies (16 atoms, 16 k-points, bands at 1 k-point): 13 s on 4 vCPUs (AMD EPYC).", "HSE06 single point with band energies (16 atoms, 16 k-points, bands at 3 k-points): 20 s on 16 vCPUs (AMD EPYC).", "HSE06 single point, 3 runs (cell with vacuum): from 33 s (32 atoms, 4 k-points) to 2.1 min (64 atoms, 2 k-points) on 16 vCPUs (AMD EPYC), summing to 4.6 min.", "Together these used 8.0 vCPU-hours.", "These runs were for 3 cuts of its faces together."]}}